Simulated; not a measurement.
{"formula": "BaSrCa2Te4", "space_group": "P2/m", "property": "relaxed structure and formation energy", "method": {"name": "r²SCAN+rVV10", "program": "dft", "known_error": "On compounds with a large volume per atom in our tests, it missed measured formation enthalpies by 0.06 eV per atom and volumes by 1.7% on average. Its competing phases and elements may have used any of our builds. Put on one zero, their energies agreed within 0.13 meV per atom in nine of ten, but about one magnetic run in fifty ended in another state."}, "notes": ["A learned potential took the relaxation's first steps, and DFT finished it. No distortion of lower symmetry was looked for, except any that an order of spins or orbitals brings, so the crystal may be unstable against one.", "The values with spin–orbit coupling rest on a further run, with no atom moved. All the others leave it out.", "The hull is built from a list of measured and predicted phases of these elements, in the same method. Most of those were relaxed by a learned potential and then loosely by DFT, which in a few left the potential's cell as it was.", "A label such as Ca1 counts that element's sites, in the structure's order.", "The formation energy is relative to bcc Ba, fcc Sr (ferromagnetic in r²SCAN+rVV10, unlike the real metal; the moments lower that metal by about 8 meV per Sr atom), fcc Ca and trigonal Te.", "Our list of phases has no other structure of this formula, so none was compared.", "The gap in r²SCAN+rVV10 is typically 20 to 30% too narrow, by our tests.", "With spin–orbit coupling a gap in r²SCAN+rVV10 is usually too narrow, so it needn't be nearer the real one than the gap without."], "structure": {"cell": {"a": 8.077, "b": 4.66, "c": 8.091, "beta": 109.4}, "sites": [["Ba", "1a", 0, 0, 0], ["Sr", "1e", 0.5, 0.5, 0], ["Ca", "1f", 0, 0.5, 0.5], ["Ca", "1g", 0.5, 0, 0.5], ["Te", "2m", 0.2503, 0, 0.7331], ["Te", "2n", 0.2632, 0.5, 0.2716]], "relaxed_in": "r²SCAN+rVV10", "before_relaxation": {"source": "a calculated one from the Alexandria database", "space_group": "P2/m", "cell": {"a": 8.15, "b": 4.704, "c": 8.157, "beta": 109.44}, "sites": [["Ba", "1a", 0, 0, 0], ["Sr", "1e", 0.5, 0.5, 0], ["Ca", "1f", 0, 0.5, 0.5], ["Ca", "1g", 0.5, 0, 0.5], ["Te", "2m", 0.2503, 0, 0.7326], ["Te", "2n", 0.2637, 0.5, 0.272]]}}, "values": {"formation_energy_eV_per_atom": -1.98, "energy_above_hull_meV_per_atom": 22, "cohesive_energy_eV_per_atom": 4.31, "band_gap_eV": 1.85, "gap_is_direct": false, "least_direct_gap_eV": 1.86, "density_g_per_cm3": 4.71, "volume_Å3_per_atom": 35.91, "magnetic_order": "none", "formation_energy_with_spin_orbit_eV_per_atom": -1.971, "band_gap_with_spin_orbit_eV": 1.59, "least_direct_gap_with_spin_orbit_eV": 1.6, "dimensions_of_bonding": 3, "is_polar": false, "nearest_neighbours_Å": {"Ca–Te": 3.19, "Sr–Te": 3.36, "Ba–Te": 3.41}, "neighbours": {"Ba": "6 Te (2 at 3.41 and 4 at 3.42 Å) [BaTe₆ octahedron, angles 86 to 94°]", "Sr": "6 Te at 3.36 Å [SrTe₆ octahedron, angles 86 to 94°]", "Ca1": "6 Te at 3.25 Å [CaTe₆ octahedron, angles 86 to 94°]", "Ca2": "6 Te at 3.19 Å [CaTe₆ octahedron, angles 86 to 94°]", "Te1": "3 Ca (1 at 3.19 and 2 at 3.25 Å), 2 Sr at 3.36 Å and 1 Ba at 3.41 Å", "Te2": "3 Ca (2 at 3.19 and 1 at 3.25 Å), 1 Sr at 3.36 Å and 2 Ba at 3.42 Å"}, "lowest_mixture_of_other_formulas": [{"formula": "CaTe", "space_group": "Fm-3m", "share_of_atoms": 0.5, "formation_energy_eV_per_atom": -1.927, "structure_is_from": "the Materials Project"}, {"formula": "BaTe", "space_group": "Fm-3m", "share_of_atoms": 0.25, "formation_energy_eV_per_atom": -2.114, "structure_is_from": "the Materials Project"}, {"formula": "SrTe", "space_group": "Fm-3m", "share_of_atoms": 0.25, "formation_energy_eV_per_atom": -2.04, "structure_is_from": "the Materials Project"}], "energy_above_that_mixture_meV_per_atom": 22}, "notes_on_the_results": {"notes": ["Through its 6 Te, Ba shares edges with 2 Ba, 4 Sr and 6 Ca, and corners with 6 Ca. Through its 6 Te, Sr shares edges with 4 Ba, 2 Sr and 6 Ca, and corners with 6 Ca. Through its 6 Te, Ca1 shares edges with 4 Ba, 2 Sr and 6 Ca, and corners with 6 Sr. Through its 6 Te, Ca2 shares edges with 2 Ba, 4 Sr and 6 Ca, and corners with 6 Ba.", "No moments survive from a start with parallel spins.", "The band gap is indirect, from Γ to the zone-boundary point k = (0.5, 0.5, −0.5). The least direct gap lies at Γ. Here k is in the reciprocal axes of the conventional cell."]}, "run_times": {"relaxation_and_ground_state": ["The learned potential PET-MAD, first guess at the structure, which DFT may not use (8 atoms): 16 s on 4 vCPUs (AMD EPYC).", "r²SCAN+rVV10 single point, 2 runs (8 atoms): 8 s (24 k-points) and 16 s (32 k-points, spin-polarised) on 4 vCPUs (AMD EPYC).", "r²SCAN+rVV10 relaxation (8 atoms, 32 k-points, 4 steps): 14 s on 4 vCPUs (AMD EPYC).", "r²SCAN+rVV10 relaxation (8 atoms, 128 k-points, 3 steps): 14 s on 16 vCPUs (AMD EPYC).", "r²SCAN+rVV10 single point with band energies (8 atoms, 32 k-points, bands at 96 k-points): 12 s on 16 vCPUs (AMD EPYC).", "r²SCAN+rVV10 single point with band energies (8 atoms, 32 k-points, bands at 21 k-points): 13 s on 4 vCPUs (AMD EPYC).", "r²SCAN+rVV10+SOC single point with band energies, 2 runs (8 atoms, 24 k-points): 11 s (with a search for the band edges over many further k-points) and 12 s (bands at 12 k-points) on 16 vCPUs (AMD EPYC).", "Together these used 18 vCPU-minutes."]}}